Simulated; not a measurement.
{"formula": "HfZrP", "space_group": "Pnma", "property": "optical response and colour of a metal", "method": {"name": "r²SCAN", "program": "dft", "known_error": "In our tests on 21 metals, its reflectance near 633 nm missed the measured one by 4 percentage points in the median, but by 19 to 28 in copper, TiN and AuAl₂, and in an earlier test by 38 in VN."}, "notes": ["The spectrum is that of independent particles, without local fields or spin–orbit coupling. The free electrons' damping isn't calculated, but taken as 0.1 eV. The transitions between bands are smeared by 0.1 eV, and their lifetimes, which would smooth peaks and dips, are left out.", "A reflectance is a flat surface's at normal incidence, and the colour is that of its mirror reflection in daylight. They and ε are means over polarisations. The film is free-standing and has that mean ε, and the sunlight is AM1.5G. The sphere is far smaller than the wavelength, and a value for a range is a mean over photon energy.", "The lowest plasmon is taken as the first energy at which ε₁ rises through zero with an ε₂ under 2, or under 5 if that zero is sharp. The strongest peak of energy loss can lie far higher. Over 8 eV ε₁ often grazes zero, so the plasmon can be many eV wide, and another zero could have counted. Its energy hasn't been tested against measurement."], "structure": {"cell": {"a": 7.082, "b": 3.563, "c": 8.765}, "sites": [["Hf", "4c", 0.1497, 0.25, 0.0613], ["Zr", "4c", 0.0143, 0.25, 0.674], ["P", "4c", 0.2775, 0.25, 0.3498]], "relaxed_in": "r²SCAN", "starting_structure": "a calculated one from the Alexandria database"}, "values": {"unscreened_plasma_energy_of_free_electrons_eV": 3.02, "least_unscreened_plasma_energy_over_polarisations_eV": 2.26, "polarisation_of_plasmon_and_onset": "along b", "lowest_plasmon_eV": 18.88, "interband_onset_eV": null, "reflectance_percent": {"450 nm": 46, "550 nm": 50, "633 nm": 52, "650 nm": 53}, "permittivity_at_633_nm": {"ε1": 2.8, "ε2": 21}, "interband_ε2": {"0.5 eV": 45, "0.75 eV": 32, "1 eV": 30, "1.25 eV": 29, "1.5 eV": 25, "2 eV": 20, "3 eV": 13, "5 eV": 9.6}, "colour_CIELAB": {"L*": 76, "a*": 1, "b*": 4, "C*": 4}, "sunlight_absorbed_by_an_opaque_piece_percent": 47, "daylight_through_a_10_nm_film_percent": 25, "width_of_hyperbolic_range_eV": 0.0, "absorption_of_a_small_sphere_in_water_um2_per_um3": {"400 to 700 nm": 14, "700 to 1350 nm": 4.9}, "mean_interband_ε2_from_800_to_2500_nm": 31}, "ground_state": {"method": "r²SCAN", "program": "dft", "energy_above_hull_meV_per_atom": 12, "magnetic_order": "none"}, "notes_on_the_results": {"notes": ["The free electrons' plasma energy is 3.02 eV (2.3 along a, 3.8 along b and 2.8 along c). The plasmon is given for light polarised along b, where the crystal conducts best. That polarisation's ε₁ first rises through zero at 0.74 eV, but with an ε₂ of 34 that is too damped to count as a plasmon. The lowest zero that is sharp, or has little loss, is the plasmon at 18.88 eV.", "For light polarised along b, the ε₂ of the transitions between bands is already over 1 at 0.3 eV, the lowest energy that is looked at, so no onset is given. A clear window, in which it stays under 1 just above the plasmon, is looked for only where the plasmon lies under 5 eV.", "The absorption of a small sphere of it in water has no strong, clear peak between 0.5 and 5 eV, but rises to 49 μm² per μm³ by 5 eV. The sphere's plasmon needs ε₁ near −3.5 and a small ε₂.", "From 5.79 eV to 6.56 eV, ε₁ is negative for one polarisation and positive for another, and that is the widest of several such stretches. But to count as hyperbolic it has to be larger in size than ε₂ in both, and no such range is 0.05 eV wide. Within that stretch it comes nearest at 5.96 eV, where ε is −1.2 + 8.2i along a, 0.23 + 8.0i along b and 0.66 + 8.1i along c."]}, "run_times": {"this_property": ["r²SCAN single point with independent-particle optics (12 atoms, 280 k-points, 140-point k-mesh for the optics, 193 bands, k·p interpolation between the k-points): 2.3 min on 4 vCPUs (AMD EPYC)."]}}